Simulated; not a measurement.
{"formula": "K2CoI4", "space_group": "P2_1/m", "property": "refractive index and optical absorption", "method": {"name": "r²SCAN+U+rVV10 by independent particles, moved to HSE06's gap, without excitons, local fields, phonons or spin–orbit coupling", "program": "dft", "known_error": "We have no test on magnets, and in our tests on 54 other crystals with direct gaps over 1.2 eV, it missed the refractive index measured below the gap by 3% on average."}, "notes": ["In a magnet one shift for all transitions is crude, and those within an ion's own shell, which colour many such crystals, are missing. If p, d or f levels of I form a band edge, spin–orbit coupling mixes them, which can brighten a weak or forbidden transition, though not one that parity forbids, and can shrink the spread between polarisations.", "Spin–orbit coupling, which is left out, narrows the band gap by an estimated 0.19 eV, and may move the onsets by as much.", "The onsets share the error of HSE06's gap. In our tests on 44 magnetic insulators of 3d metals, HSE06 missed the measured gap, mostly an edge of absorption, by 0.7 eV on average, and was usually too wide.", "The remaining notes are on the crystal's structure and ground state.", "In our tests on five chlorides and bromides, the gap in r²SCAN with a U was up to 1.5 eV too narrow.", "With spin–orbit coupling a gap in r²SCAN+U+rVV10 is usually too narrow, so it needn't be nearer the real one than the gap without.", "r²SCAN+U+rVV10 can choose the wrong magnetic order, or give one to a crystal that really has none."], "caution": "The crystal's structure or ground state is in some doubt; see the notes after the results.", "values": {"refractive_index_at_long_wavelengths": 1.85, "electronic_permittivity": 3.44, "refractive_index_at_589_nm": 1.91, "birefringence_at_long_wavelengths": 0.002, "birefringence_at_589_nm": 0.005, "abbe_number": 19, "onset_of_direct_absorption_at_1_per_μm_eV": 3.5, "onset_above_band_gap_eV": 0.13, "onset_of_direct_absorption_at_10_per_μm_eV": 3.76, "direct_absorption_at_589_nm_per_μm": 0, "efficiency_of_an_ideal_solar_cell_0.5_μm_thick_by_direct_absorption_percent": 1.3}, "structure": {"cell": {"a": 7.754, "b": 7.987, "c": 9.463, "beta": 108.01}, "sites": [["K", "2e", 0.2246, 0.25, 0.0544], ["K", "2e", 0.2591, 0.25, 0.5669], ["Co", "2e", 0.7804, 0.25, 0.1994], ["I", "2e", 0.5863, 0.25, 0.3808], ["I", "2e", 0.5963, 0.25, 0.9171], ["I", "4f", -0.0031, 0.0036, 0.7413]], "relaxed_in": "r²SCAN+U+rVV10 (U = 2.3 eV on Co)", "starting_structure": "a calculated one from the Materials Project"}, "ground_state": {"method": "r²SCAN+U+rVV10", "program": "dft", "energy_above_hull_meV_per_atom": 0, "magnetic_order": "antiferromagnetic"}, "notes_on_the_results": {"notes": ["Every transition is moved up by 0.82 eV, which makes the least direct gap 3.43 eV, as in HSE06. The band gap in HSE06 is 3.38 eV, and without phonons nothing is absorbed between the two.", "The transition across r²SCAN+U+rVV10's least direct gap is forbidden or nearly so: its Kane energy 2|p|²/m is under 0.01 eV. The first transition at that point whose mean Kane energy is 1 eV or more lies 1.65 eV higher.", "Some polarisation reaches 1 per μm at 3.48 eV, and at 3.58 eV all of them do, a spread of 0.10 eV. The first polarisation lies at 5° from b and the last at 3° from c, 86° apart.", "Up to 10 eV, the mean ε₂, smoothed by 0.1 eV, has peaks of 1.8 at 3.9 eV and 6.5 at 8.0 eV.", "The remaining notes are on the crystal's structure and ground state.", "The ground state's band edges weren't searched for again with spin–orbit coupling, so its gap with that may be too wide."]}, "run_times": {"this_property": ["HSE06 single point with band energies (28 atoms, 9 k-points, bands at 3 k-points, spin-polarised): 59 s on 32 vCPUs (AMD EPYC).", "r²SCAN+U+rVV10 single point with independent-particle optics (28 atoms, 36 k-points, 411 bands, k·p interpolation between the k-points, spin-polarised): 5.7 min on 16 vCPUs (Intel Xeon).", "r²SCAN+U+rVV10 single point with independent-particle optics (28 atoms, 36 k-points, 1 k-point for the optics, 92 empty bands, spin-polarised): 4.2 min on 16 vCPUs (Intel Xeon).", "Together these used 3.1 vCPU-hours."]}}